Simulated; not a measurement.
{"formula": "KNa2Pu2O7", "space_group": "Cmcm", "property": "band gap", "method": {"name": "HSE06, without phonons or spin–orbit coupling", "program": "dft", "known_error": "We have no test on such magnets, and in our tests on four magnetic dioxides of actinides HSE06 missed the measured gap by 0.3 eV on average."}, "notes": ["HSE06's band edges were sought on its k-mesh, at points where the ground state's bands lie at or near their edges, and where its own levels pointed to a narrower gap. So a place that symmetry doesn't fix is usually taken from those bands, and is only rough.", "Spin–orbit coupling, which is left out, splits a partly filled f shell, and may change this gap markedly.", "Coordinates of k are in the reciprocal axes of the conventional cell.", "The remaining notes are on the crystal's structure and ground state.", "A partly filled 5f shell has several states in r²SCAN, and a calculation can end in one that is up to 0.1 eV per atom above the lowest, with another gap and another ranking of the magnetic orders. An order of the 5f electrons can distort a crystal far more here than it really does: in our tests it strained a cubic one by 3.5%.", "r²SCAN puts the filled 5f levels of plutonium too high and the empty ones too low, so the real gap may be much wider than r²SCAN's, as it was by 1.5 to 2 eV in our tests of three dioxides.", "r²SCAN can choose the wrong magnetic order, or give one to a crystal that really has none."], "caution": "The crystal's structure or ground state is in some doubt; see the notes after the results.", "values": {"band_gap_eV": 2.2, "gap_type": "direct", "valence_top_at": "near k = (0, 1, 0.24)", "conduction_bottom_at": "near k = (0, 1, 0.24)", "least_direct_gap_eV": 2.2, "band_gap_with_spin_orbit_eV": null}, "structure": {"cell": {"a": 6.079, "b": 19.488, "c": 6.089}, "sites": [["K", "4c", 0, 0.2493, 0.25], ["Na", "8e", 0.2438, 0, 0], ["Pu", "4c", 0, 0.641, 0.25], ["Pu", "4c", 0, 0.8602, 0.25], ["O", "4c", 0, 0.5431, 0.25], ["O", "4c", 0, 0.7395, 0.25], ["O", "4c", 0, 0.9642, 0.25], ["O", "16h", 0.2357, 0.1425, 0.513]], "relaxed_in": "r²SCAN", "starting_structure": "a calculated one from the Alexandria database"}, "ground_state": {"method": "r²SCAN", "program": "dft", "energy_above_hull_meV_per_atom": 81, "band_gap_eV": 0.58, "band_gap_with_spin_orbit_eV": 0.48, "magnetic_order": "ferromagnetic", "kind_of_order_is_decided_in_this_method": false}, "notes_on_the_results": {"notes": ["Both edges belong to the majority spin.", "The valence bands are as high at the zone-boundary point k = (0, 1, 0), to within 0.01 eV.", "HSE06 with spin–orbit coupling isn't set up here for magnets. The change that the coupling makes in r²SCAN would leave a gap of 2.10 eV, but what it does to this partly filled shell there needn't hold in HSE06.", "The remaining notes are on the crystal's structure and ground state.", "The crystal's relaxation began in space group I4/mmm with 12 atoms in the primitive cell, and didn't keep that symmetry.", "The ground state's moments on plutonium are the spins alone, without the orbital moments that spin–orbit coupling brings. The real moments on plutonium, and their order, may be quite different, or they may vanish.", "The magnetic order is undecided, since an order that lay near or below parallel spins in rougher runs has no final run on this structure."]}, "run_times": {"this_property": ["HSE06 single point with band energies (24 atoms, 36 k-points, bands at 6 k-points, spin-polarised): 9.6 min on 16 vCPUs (AMD EPYC).", "HSE06 single point with band energies (24 atoms, 36 k-points, bands at 6 k-points, spin-polarised): 36 min on 32 vCPUs (AMD EPYC).", "PBEsol+U single point, 2 runs (24 atoms, 15 k-points, spin-polarised): 20 s to 1.7 min each on 4 vCPUs (AMD EPYC).", "PBEsol+U search for the lowest filling of the orbitals (24 atoms, 15 k-points, spin-polarised, light settings): 4.6 min on 4 vCPUs (AMD EPYC).", "Together these used 22 vCPU-hours."]}}